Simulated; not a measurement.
{"formula": "LaPd6Au6", "space_group": "Immm", "property": "orbital make-up of the electronic states", "method": {"name": "r²SCAN, with Löwdin's projections of the states", "program": "our DFT code", "known_error": "In our tests on 61 crystals, our DFT code and VASP agreed within 0.05 eV on a centre and 1 point on a share nine times in ten, but another choice of orbitals often changes a share by 10 to 60% of itself, and typically moves a centre by 0.1 eV, or by 0.3 for an early metal's d and 0.7 for a metal's p."}, "notes": ["Our DFT code projects the states on free atoms' orbitals, made orthogonal by Löwdin's method, and our own script averages over energy, so counts and shares are approximate.", "A shell's centre is the mean energy of the middle 80% of its filled states, over all its element's atoms, and its marks are the means around their 10% and 90% points. Its count includes its share of the bonds, so a formally empty shell has one too.", "Energies are from the Fermi level, and states are counted down to −12 eV, or −17 for La 5d. A shell may have gaps between its marks, so its centre is a mean and needn't be a level. Weight in a distant band can pull a mark far out, and the centre too.", "Densities of states are of both spins, and are converged to about 5%, except beside narrow peaks and in dips. Those at the Fermi level are averaged over about 0.1 eV, so beside a steep edge they take in its tail.", "The rest of the states lies in shells that aren't named, such as most elements' outer s, or in no orbital, as between the atoms. Most metals' empty p shells aren't projected on, so their neighbours' counts and shares take in part of that weight.", "The d shell of La is wide enough to take in part of the neighbours' states, so its weight in the filled states and at the Fermi level can be too high.", "The f shell of La is empty in the free atom, so its count is mixed in from other states, and its weight in the filled states and at the Fermi level depends much on the projection.", "These states are calculated without spin–orbit coupling, which would split Au 5d."], "values": {"filled_shells": {"La 5d": {"electrons_per_atom": 1.9, "centre_eV": -3.37, "lower_mark_eV": -5.7, "upper_mark_eV": -0.9}, "La 4f": {"electrons_per_atom": 0.2, "centre_eV": -2.61, "lower_mark_eV": -4.9, "upper_mark_eV": -0.6}, "Pd 4d": {"electrons_per_atom": 9.4, "centre_eV": -2.47, "lower_mark_eV": -5.0, "upper_mark_eV": -0.8}, "Au 5d": {"electrons_per_atom": 9.7, "centre_eV": -4.09, "lower_mark_eV": -5.5, "upper_mark_eV": -1.9}}, "states_at_the_fermi_level_per_eV_per_atom": 0.44, "mean_states_per_eV_per_atom_in_ranges_from_the_fermi_level": {"−1.5 to 0 eV": 1.15, "−0.3 to 0 eV": 0.54, "0 to 0.3 eV": 0.44, "0 to 1.5 eV": 0.34}, "shares_at_the_fermi_level_percent": {"Pd 4d": 54, "Au 5d": 10, "La 5d": 5, "La 4f": 1, "the rest": 29}, "states_at_the_fermi_level_per_eV_per_atom_of_its_element": {"La 5d": 0.29, "La 4f": 0.057, "Pd 4d": 0.52, "Au 5d": 0.098}}, "structure": {"cell": {"a": 5.437, "b": 9.188, "c": 9.292}, "sites": [["La", "2a", 0, 0, 0], ["Pd", "4h", 0, 0.27, 0.5], ["Pd", "8k", 0.25, 0.25, 0.25], ["Au", "4g", 0, 0.3392, 0], ["Au", "4i", 0, 0, 0.3471], ["Au", "4j", 0.5, 0, 0.2014]], "relaxed_in": "r²SCAN", "starting_structure": "a calculated one from the Alexandria database"}, "ground_state": {"method": "r²SCAN", "program": "our DFT code", "energy_above_hull_meV_per_atom": 38, "magnetic_order": "none"}, "notes_on_the_results": {"notes": ["Within 1.5 eV of the Fermi level the density of states, per eV and atom and averaged over about 0.1 eV, is highest (2.04) at the lower end of that range. Within 1.5 eV of the Fermi level it is lowest (0.27) at +1.40 eV."]}, "run_times": {"this_property": ["Our DFT code, r²SCAN single point with density of states (13 atoms, 8×8×8 k-mesh, 14×14×14 k-mesh for the density of states): 81 s on 16 vCPUs (AMD EPYC)."]}}